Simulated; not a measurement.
{"formula": "KCeMnWO6", "space_group": "R3m", "property": "a calculation that gave no result", "of": {"calculation": "magnetocrystalline anisotropy", "settings": {"functional": "r2SCAN", "self-consistent": false}}, "method": {"name": "magnetocrystalline anisotropy, for the crystal as relaxed in r²SCAN+U (U = 1 eV on Ce, 1.7 eV on Mn and 3 eV on W)", "program": "dft"}, "notes": ["The remaining notes are on the crystal's structure and ground state.", "An order of f orbitals can distort a crystal far more here than it really does.", "In our tests on oxides, the gap in r²SCAN with a U missed measured ones by 0.5 eV on average, and was about as often too wide as too narrow.", "r²SCAN+U can choose the wrong magnetic order, or give one to a crystal that really has none."], "caution": "The crystal's structure or ground state is in some doubt; see the notes after the results.", "structure": {"cell": {"a": 5.742, "c": 13.903}, "sites": [["K", "3a", 0, 0, 0], ["Ce", "3a", 0, 0, 0.4758], ["Mn", "3a", 0, 0, 0.7492], ["W", "3a", 0, 0, 0.2499], ["O", "9b", 0.1503, 0.8497, 0.3442], ["O", "9b", 0.1742, 0.8258, 0.8464]], "relaxed_in": "r²SCAN+U (U = 1 eV on Ce, 1.7 eV on Mn and 3 eV on W)", "starting_structure": "a calculated one from the Alexandria database"}, "ground_state": {"method": "r²SCAN+U", "program": "dft", "energy_above_hull_meV_per_atom": 71, "magnetic_order": "antiferromagnetic"}, "notes_on_the_results": {"notes": ["The anisotropy is not settled, since the spins' response to spin–orbit coupling comes out unstable. An unstable response may be the method's fault, or the calculated collinear order may be no minimum.", "The remaining notes are on the crystal's structure and ground state.", "The crystal's relaxation began in space group F-43m with 10 atoms in the primitive cell, and didn't keep that symmetry.", "Another structure of this formula, one from the Materials Project in space group Cm, lies 41 meV per atom below the crystal.", "In rougher runs, whose k-points may differ, another magnetic order lies only 1.1 meV per Ce or Mn atom above the one that is given, and has a gap in r²SCAN+U that is about 0.3 eV narrower."]}, "run_times": {"this_calculation": ["r²SCAN single point with force-theorem magnetic anisotropy, stopped by an error, 3 runs (20 atoms, 32 k-points, spin-polarised): 88 s to 3.6 min each on 16 vCPUs (Intel Xeon), summing to 6.9 min."]}}